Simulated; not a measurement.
{"formula": "Hg2TeS", "space_group": "P-4m2", "property": "surface energy and work function", "of": {"face": "(0 0 1)", "terminations": ["half a plane of Hg, with S at 1.37 Å beneath it as cut", "half a plane of Hg, with Te at 1.72 Å beneath it as cut"]}, "method": {"name": "r²SCAN+rVV10 on a slab", "program": "dft", "known_error": "In our r²SCAN tests, work functions were 0.2 eV too low on average and up to 0.7 (37 faces of 16 crystals), and five elements' mean surface energies within 21% of measurement; compounds' are untested."}, "notes": ["The surface stress is rough: in our test on one face of a metal, it went from 0.8 to 1.9 N/m with the mesh and the thickness.", "The cut leaves half of one plane on each side, and a face that ends in a whole plane can have very different values.", "The cut breaks 5.2 Hg–S (2.60 Å) and 5.2 Hg–Te (2.79 Å) bonds per nm², for the two new faces together.", "The slab's two sides differ, so its energy and stress are their means, and any pair of numbers is in the order of the terminations.", "The slab is bare and stoichiometric. A learned potential (PET-OMat) chose its cut and starting positions, from which r²SCAN+rVV10 relaxed it, with its middle held. A reconstruction may have been missed, and no other thickness was tried.", "The values leave out spin–orbit coupling."], "caution": "Some of these results are doubtful; see the notes after them.", "structure": {"cell": {"a": 4.406, "c": 6.179}, "sites": [["Hg", "2g", 0, 0.5, 0.278], ["Te", "1a", 0, 0, 0], ["S", "1c", 0.5, 0.5, 0.5]], "relaxed_in": "r²SCAN+rVV10", "starting_structure": "a calculated one from the Open Quantum Materials Database", "slab": {"atoms": 24, "thickness_A": 18.5, "surface_cell": {"a": 6.23, "b": 6.23, "gamma": 90.0}}}, "values": {"mean_surface_energy_J_per_m2": 0.24, "work_function_eV": null, "mean_tensile_surface_stress_averaged_over_directions_N_per_m": 0.2, "outer_atoms_move_out_from_slab_middle_A": [{"Hg": -1.14}, {"Hg": -1.49}]}, "ground_state": {"method": "r²SCAN+rVV10", "program": "dft", "energy_above_hull_meV_per_atom": 53, "magnetic_order": "none"}, "notes_on_the_results": {"notes": ["The crystal has next to no gap, but the slab has one of 0.35 eV, and its Fermi level is taken at the middle of that. So its levels are unreliable, and aren't given as values.", "Relaxing moves Hg atoms by up to 1.5 Å, so the values are of a face that has rearranged, and may no longer end as it was cut.", "The atoms of so soft a crystal can stay where the learned potential left them, with forces under the limit, so the outer atoms' moves are unsure.", "The remaining notes are on the crystal's structure and ground state.", "Another structure of this formula, one from Alexandria in space group I-42d, lies 18 meV per atom below the crystal.", "The ground state's bands, in r²SCAN+rVV10, touch or overlap only slightly, and that functional can close a real gap."]}, "run_times": {"this_property": ["The learned potential PET-OMat, first guess at the structure, which DFT may not use (4 atoms): 9 s on 4 vCPUs (AMD EPYC).", "The learned potential PET-OMat, screening and relaxations of candidate slabs, 3 runs (at most 112 atoms): from 42 s (1 face) to 3.5 min (12 faces) on 16 vCPUs, summing to 5.2 min.", "r²SCAN+rVV10 relaxation in a fixed cell, 4 runs (cell with vacuum): from 33 s (16 atoms, 54 k-points, 4 steps) to 1.8 min (32 atoms, 30 k-points, 7 steps) on 16 vCPUs (AMD EPYC), summing to 4.1 min.", "r²SCAN+rVV10 single point, 6 runs: from 11 s (8 atoms, 891 k-points) to 86 s (32 atoms, 63 k-points, cell with vacuum) on 16 vCPUs (AMD EPYC), summing to 3.9 min.", "r²SCAN+rVV10 single point, 2 runs (4 atoms): 31 s (1,755 k-points) and 57 s (1,701 k-points) on 4 vCPUs (AMD EPYC).", "r²SCAN+rVV10 single point with band energies, 4 runs (cell with vacuum): from 35 s (16 atoms, 117 k-points, bands at 26 k-points) to 2.1 min (32 atoms, 63 k-points, bands at 20 k-points) on 16 vCPUs (AMD EPYC), summing to 4.4 min.", "Together these used 4.8 vCPU-hours.", "These runs were for 4 cuts of its faces together."]}}